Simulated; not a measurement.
{"formula": "MgV2O4", "space_group": "P1", "property": "refractive index and optical absorption", "method": {"name": "r²SCAN+U by independent particles, moved to HSE06's gap, without excitons, local fields, phonons or spin–orbit coupling", "program": "dft", "known_error": "We have no test on magnets, and in our tests on 54 other crystals with direct gaps over 1.2 eV, it missed the refractive index measured below the gap by 3% on average."}, "notes": ["The onsets share the error of HSE06's gap. In our tests on seven magnetic oxides of Ti or V, HSE06's gap was 0.9 to 2.2 eV wider than the measured one.", "The remaining notes are on the crystal's structure and ground state.", "In our tests on oxides, the gap in r²SCAN with a U missed measured ones by 0.5 eV on average, and was about as often too wide as too narrow.", "r²SCAN+U can choose the wrong magnetic order, or give one to a crystal that really has none.", "With a U, an order of the d orbitals can distort a crystal far more than it really does."], "caution": "Some of these results are doubtful; see the notes after them.", "structure": {"cell": {"a": 5.937, "b": 5.942, "c": 14.588, "alpha": 90.21, "beta": 90.34, "gamma": 119.69}, "sites": [["Mg", "1a", 0, 0, 0], ["Mg", "1a", 0.0063, 0.005, 0.3746], ["Mg", "1a", 0.1667, 0.3323, 0.833], ["Mg", "1a", 0.3337, 0.6657, 0.6662], ["Mg", "1a", 0.5011, 0.9993, 0.5006], ["Mg", "1a", 0.8348, 0.6672, 0.1659], ["V", "1a", 0.1633, 0.8305, 0.8325], ["V", "1a", 0.3315, 0.161, 0.1663], ["V", "1a", 0.333, 0.6581, 0.2926], ["V", "1a", 0.3355, 0.6693, 0.0422], ["V", "1a", 0.5062, 0.4999, 0.5001], ["V", "1a", 0.6618, 0.3257, 0.957], ["V", "1a", 0.6658, 0.8342, 0.8334], ["V", "1a", 0.6687, 0.3296, 0.3364], ["V", "1a", 0.6687, 0.3382, 0.7104], ["V", "1a", 0.8339, 0.1626, 0.1675], ["V", "1a", 0.9983, 0.994, 0.6226], ["V", "1a", 0.9992, 0.4983, 0.4995], ["O", "1a", 0.0022, 0.0064, 0.2395], ["O", "1a", 0.0186, 0.5178, 0.7538], ["O", "1a", 0.1633, 0.3213, 0.0865], ["O", "1a", 0.1663, 0.8486, 0.0877], ["O", "1a", 0.1704, 0.8173, 0.5783], ["O", "1a", 0.1708, 0.3453, 0.5785], ["O", "1a", 0.313, 0.1473, 0.9128], ["O", "1a", 0.3314, 0.6704, 0.9105], ["O", "1a", 0.3375, 0.6613, 0.4225], ["O", "1a", 0.3669, 0.1901, 0.4188], ["O", "1a", 0.4945, 0.9855, 0.7536], ["O", "1a", 0.4972, 0.516, 0.7548], ["O", "1a", 0.5048, 0.0086, 0.2494], ["O", "1a", 0.5069, 0.4775, 0.2481], ["O", "1a", 0.6492, 0.8152, 0.5794], ["O", "1a", 0.666, 0.3254, 0.0904], ["O", "1a", 0.6669, 0.3368, 0.5791], ["O", "1a", 0.6849, 0.8499, 0.0871], ["O", "1a", 0.8277, 0.1879, 0.4193], ["O", "1a", 0.8297, 0.6463, 0.4205], ["O", "1a", 0.8336, 0.1491, 0.9118], ["O", "1a", 0.8352, 0.6777, 0.9136], ["O", "1a", 0.9779, 0.4802, 0.2489], ["O", "1a", 0.9988, 0.9943, 0.7552]], "relaxed_in": "r²SCAN+U (U = 1 eV on V)", "starting_structure": "a calculated one from the Alexandria database"}, "values": {"refractive_index_at_long_wavelengths": 2.09, "electronic_permittivity": 4.36, "refractive_index_at_589_nm": 2.19, "refractive_index_at_589_nm_by_polarisation": {"at 46° from a": 2.11, "at 36° from b": 2.18, "at 45° from c": 2.27}, "birefringence_at_long_wavelengths": 0.108, "birefringence_at_589_nm": 0.154, "abbe_number": null, "onset_of_direct_absorption_at_1_per_μm_eV": 2.81, "onset_above_band_gap_eV": 0.18, "onset_of_direct_absorption_at_10_per_μm_eV": 3.13, "direct_absorption_at_589_nm_per_μm": 0, "efficiency_of_an_ideal_solar_cell_0.5_μm_thick_by_direct_absorption_percent": 6.7}, "ground_state": {"method": "r²SCAN+U", "program": "dft", "energy_above_hull_meV_per_atom": 56, "magnetic_order": "antiferromagnetic"}, "notes_on_the_results": {"notes": ["Every transition is moved up by 1.54 eV, which makes the least direct gap 2.73 eV, as in HSE06. The band gap in HSE06 is 2.63 eV, and without phonons nothing is absorbed between the two.", "The transition across r²SCAN+U's least direct gap is forbidden or nearly so: its Kane energy 2|p|²/m is under 0.01 eV. No transition at that point up to 3.0 eV higher has a mean Kane energy of 1 eV.", "Some polarisation reaches 1 per μm at 2.79 eV, and at 2.89 eV all of them do, a spread of 0.11 eV. The first polarisation lies at 9° from b and the last nearly perpendicular to the bc plane, 89° apart.", "Up to 10 eV, the mean ε₂, smoothed by 0.1 eV, has peaks of 2.2 at 3.3 eV, 2.6 at 4.4 eV, 2.3 at 6.0 eV and 6.2 at 8.5 eV.", "The mean index rises by 0.1118 from 656 to 486 nm, for an Abbe number of 10.6, which doesn't count, since the crystal absorbs at or near those wavelengths.", "Sunlight (AM1.5G) offers 4.7 mA/cm² above the band gap of 2.63 eV, of which a film 500 nm thick on a mirror, with no reflection at its front, absorbs 3.1 by direct transitions. With only the radiative loss of a perfect absorber with that gap, a film's efficiency would be 6.7%. That is as uncertain as the absorption near the edge.", "The shift exceeds the gap that it corrects, so the strength of the absorption near the edge is uncertain. Where that absorption is strong, the index is uncertain too, even at long wavelengths. In a magnet one shift for all transitions is crude, and those within an ion's own shell, which colour many such crystals, are missing.", "The remaining notes are on the crystal's structure and ground state.", "The crystal's relaxation began in space group Cm with 42 atoms in the primitive cell, and didn't keep that symmetry.", "The crystal lies 56 meV per atom above another structure of this formula, one from the Materials Project in space group I4_1/a."]}, "run_times": {"this_property": ["HSE06 single point with band energies (84 atoms, 6 k-points, bands at 2 k-points, spin-polarised): 5.4 min on 32 vCPUs (Intel Xeon).", "r²SCAN+U single point with independent-particle optics (84 atoms, 60 k-points, 30-point k-mesh for the optics, 690 bands, k·p interpolation between the k-points, spin-polarised): 21 min on 16 vCPUs (Intel Xeon).", "r²SCAN+U single point with independent-particle optics (84 atoms, 60 k-points, 1 k-point for the optics, 221 empty bands, spin-polarised): 30 min on 32 vCPUs (Intel Xeon).", "Together these used 24 vCPU-hours."]}}